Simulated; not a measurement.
{"property": "migration barrier of a dopant or an impurity", "host": "SnO2", "host_structure": "rutile", "guest": "S", "defect": "interstitial S", "charge": 2, "unpaired_electrons": 0, "choice_of_charge": "A rough first look in r²SCAN tried the charges +2, 0 and −2, and set aside −2, for which it had no lowest form that held its carriers. This one was taken as the lowest of the rest over part of the gap. It needn't be the stable one at a given Fermi level.", "definition": "The highest point of the lowest path that was found on which the guest can travel without end in at least one direction, counted from the defect's lowest form (a form is a relaxed local minimum), at a fixed charge and spin. As for diffusion in equilibrium, the path needn't pass through that form, though a guest that starts there has to get out of it first. The guest may take a host atom's site while that atom stays beside it (within 3.3 Å for the lowest form, unless the path has a lower one, and about 4.7 Å on the way, or 0.3 Å more in the larger cell). It leaves out the energy to form the defect, and any trapping at others.", "method": "Plane-wave PAW DFT in our DFT code, on the host's r²SCAN lattice, with the supercell fixed and all atoms free. Forms were relaxed from many starts and joined by climbing-image elastic bands, in r²SCAN at 420 eV, in 72 sites with one mean-value k-point. The search then went on from its low forms and hops in 270 sites with one mean-value k-point. In all it took 74 relaxations and 60 bands in r²SCAN. r²SCAN's barrier is from single points on the deciding structures, at 520 eV with 2×2×2 k-points. HSE06's adds to each of those the change from r²SCAN to HSE06 in the 72-site cell, where both relaxed the forms and the bands. HSE06 had no search of its own. The barrier has no spin polarisation. Single points at 420 eV, with the searches' k-points, then tested the lowest form and the highest saddle against r²SCAN's triplet and, if that lay under 2.5 eV above, against a start with opposite spins. Warnings about magnetism can come from those. A charged cell has a uniform background, and no correction, which would nearly cancel in a barrier. There is no zero-point, thermal, spin–orbit or added dispersion term.", "known_errors": "Against measured barriers of interstitials, r²SCAN missed 13 in covalent semiconductors, mostly silicon, by 0.11 eV on average (at worst 0.75 too low); 5 of H, Li and He in TiO₂, SnO₂ and In₂O₃ by 0.42 eV on average (at worst 1.15 too low); and 10 loosely measured ones, most in nitrides, by 0.43 eV on average (at worst 1.15 too low). HSE06 did about as well. None was of a halogen or in HfO₂, ZrO₂ or Al₂O₃, and a measured barrier can include trapping or be along a harder direction. The search can miss a lower form or path. A second one, with other random starts and twice the effort, moved 3 of 97 barriers by over 0.1 eV. VASP, on the same structures, came within 0.02 eV of 18 r²SCAN barriers of closed-shell defects in hosts with a gap, on average, and 0.11 at worst.", "migration_barrier_eV": {"r2SCAN": 1.29, "HSE06": 1.4}, "r2SCAN_barrier_is_for_travel": "along [0 0 1]", "directions": {"about": "These are r²SCAN's as relaxed, and those by extent count from form A. Directions and planes are in the conventional cell, and stand for their equivalents, which together may span more dimensions than one path does. All but the lowest had a lighter search, and so are upper bounds.", "r2SCAN_barriers_by_extent_of_travel_eV": {"along [0 0 1]": 1.29, "in all three dimensions": 1.44}}, "path": {"about": "Structures and energies here are r²SCAN's as relaxed, before the final single points, and energies count from form A. A letter stands for all of a form's copies by symmetry, and a hop may be taken either way. Up to five of the lowest forms are listed, with those on the path. Other atoms than those named may lie well off their sites.", "forms": {"A": {"r2SCAN_energy_eV": 0.0, "is": "S between the sites, with a displaced Sn atom 2.4 Å from it. Nearest to the guest are 2 O at 1.65 Å."}, "B": {"r2SCAN_energy_eV": 0.66, "is": "S 0.7 Å from a site of Sn, with a displaced Sn atom 2.6 Å from it. Nearest to the guest are 3 O at 1.53 to 1.54 Å."}, "C": {"r2SCAN_energy_eV": 0.76, "is": "S between the sites. Nearest to the guest are 2 O at 1.62 to 1.63 Å."}, "D": {"r2SCAN_energy_eV": 1.17, "is": "S between the sites, with a displaced O atom 1.5 Å from it. Nearest to the guest are 2 O at 1.50 to 1.61 Å."}}, "hops": [{"hop": 1, "between": ["A", "C"], "largest_moves": "S by 1.2 Å", "r2SCAN_energies_along_it_eV": [0.0, 0.28, 0.85, 1.22, 1.29, 0.76], "is_the_highest": true}, {"hop": 2, "between": ["C", "A"], "largest_moves": "S by 1.1 Å and Sn by 1.0 Å", "r2SCAN_energies_along_it_eV": [0.76, 1.28, 1.24, 0.75, 0.0]}], "a_sequence_of_hops_that_repeats": [1, 2], "at_the_highest_saddle": "Nearest to the guest are 2 O at 1.70 to 1.71 Å."}, "r2SCAN_as_relaxed_by_sites_in_the_supercell_eV": {"72": 1.21, "270": 1.29, "72, for the larger cell's form and saddle": 1.2}, "structures": {"about": "The cells are the host's r²SCAN ones. The atoms are those within 4.5 Å of the guest, in Å from it, as r²SCAN relaxed them. The saddle needn't lie beside the lowest form.", "space_group": "P4_2/mnm (136)", "conventional_cell_ang": [[4.76, 0.0, 0.0], [0.0, 4.76, 0.0], [0.0, 0.0, 3.2]], "supercell_ang": [[14.28, 0.0, 0.0], [0.0, 14.28, 0.0], [0.0, 0.0, 16.002]], "lowest_form": ["S 0.00 0.00 0.00", "O 0.29 -1.62 0.06", "O -0.02 0.53 -1.57", "O -0.20 0.78 2.01", "Sn -2.38 -0.46 0.19", "O 2.32 1.42 0.17", "O -2.19 -1.25 -1.61", "Sn 1.34 2.26 -1.44", "O 0.26 3.02 0.15", "O -2.69 1.45 0.17", "Sn 1.24 2.20 1.81", "O -2.15 -1.26 1.96", "O 2.65 -1.10 -1.42", "Sn 1.30 -2.66 -1.51", "O 2.63 -1.08 1.74", "Sn -1.20 -0.26 -3.12", "Sn 1.27 -2.61 1.82", "O 0.28 -1.71 -3.05", "Sn -1.15 -0.17 3.44", "Sn 3.64 -0.17 0.17", "O 0.29 -1.68 3.37", "O 2.20 1.30 -3.03", "O 2.12 -3.49 0.17", "O -2.60 1.27 -2.97", "O 2.21 1.31 3.40", "O -0.24 -4.02 -1.44", "O 0.28 3.06 -3.00", "O -2.62 -3.48 0.17", "O -0.25 -3.99 1.76", "O -2.66 1.27 3.36", "O -2.11 3.67 -1.43", "O -4.23 -1.50 0.18"], "highest_saddle": ["S 0.00 0.00 0.00", "O -1.05 0.86 1.01", "O -0.95 -1.39 -0.32", "O 1.38 1.74 -0.24", "O 1.70 -0.78 -1.82", "Sn -2.58 0.11 -0.48", "O -1.42 1.15 -1.94", "O 2.06 -1.02 1.37", "Sn 0.42 -2.34 1.38", "Sn 2.82 0.12 -0.26", "Sn 0.39 2.69 1.32", "Sn 0.30 -2.32 -1.99", "Sn 0.23 2.51 -1.91", "O -0.60 -1.31 2.85", "O 1.17 -3.14 -0.33", "O -3.10 -0.75 1.28", "O 1.18 1.55 2.83", "O -0.67 3.40 -0.28", "Sn -2.13 0.07 2.90", "O -0.64 -1.29 -3.50", "O -3.15 -0.84 -2.08", "O 1.14 1.55 -3.47", "Sn 2.73 0.12 2.93", "O 3.63 1.08 1.33", "O -3.68 1.70 -0.32", "O -1.14 -3.69 1.29", "Sn -2.13 0.17 -3.59", "O 3.59 1.05 -1.90", "O -1.19 -3.69 -1.92", "Sn 2.65 0.13 -3.49", "O 4.21 -1.33 -0.32", "O -0.69 3.38 2.87"]}, "warnings_in_any_run_including_those_set_aside": {"cutoff_below_recommended": "The cutoff of 420 eV is below the recommended 500 eV.", "changed_spin": "The magnetic moment of an atom or the cell changed by 0.1 Bohr magnetons between two SCF runs.", "neb_end_point": "The last end point is at least 0.657 eV higher than another geometry on the same side of the energy maximum, so the barrier from this end point is underestimated.", "lost_moment": "An atom or the cell lost its initial magnetic moment."}, "run_times": ["a first look at one charge, with several r²SCAN relaxations side by side, in our DFT code (73 atoms): 295 s on 16 vCPUs (AMD EPYC).", "a stretch of the search, which is many r²SCAN relaxations and elastic bands, in our DFT code, 3 runs (73 to 271 atoms): 4,260 to 6,990 s each on 16 vCPUs (AMD EPYC).", "r²SCAN single point, in our DFT code, 2 runs (73 atoms): 14 to 18 s each on 16 vCPUs (AMD EPYC).", "r²SCAN single point, at the higher cutoff and on the finer mesh, in our DFT code, 4 runs (271 atoms): 352 to 395 s each on 16 vCPUs (AMD EPYC).", "relaxations in r²SCAN and then in HSE06, in our DFT code (73 atoms): 94 s on 16 vCPUs (AMD EPYC).", "elastic bands in r²SCAN and then in HSE06, with their ends' relaxations, in our DFT code, 3 runs (73 atoms): 426 to 564 s each on 16 vCPUs (AMD EPYC).", "HSE06 single point, in our DFT code (73 atoms): 52 s on 16 vCPUs (AMD EPYC).", "r²SCAN single points that test a closed shell against spin-polarised states, in our DFT code (271 atoms): 680 s on 16 vCPUs (AMD EPYC).", "r²SCAN and HSE06 single points that test a closed shell against spin-polarised states, in our DFT code, 2 runs (73 atoms): 227 to 277 s each on 16 vCPUs (AMD EPYC)."]}